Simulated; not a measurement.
{"formula": "Zr2TiRu3", "space_group": "P4/mmm", "property": "orbital make-up of the electronic states", "method": {"name": "r²SCAN, with Löwdin's projections of the states", "program": "our DFT code", "known_error": "In our tests on 61 crystals, our DFT code and VASP agreed within 0.05 eV on a centre and 1 point on a share nine times in ten, but another choice of orbitals often changes a share by 10 to 60% of itself, and typically moves a centre by 0.1 eV, or by 0.3 for an early metal's d and 0.7 for a metal's p."}, "notes": ["Our DFT code projects the states on free atoms' orbitals, made orthogonal by Löwdin's method, and our own script averages over energy, so counts and shares are approximate.", "A shell's centre is the mean energy of the middle 80% of its filled states, over all its element's atoms, and its marks are the means around their 10% and 90% points. Its count includes its share of the bonds, so a formally empty shell has one too.", "Energies are from the Fermi level, and states are counted down to −12 eV, or −17 for Zr 4d and Ti 3d. A shell may have gaps between its marks, so its centre is a mean and needn't be a level. Weight in a distant band can pull a mark far out, and the centre too.", "Densities of states are of both spins, and are converged to about 5%, except beside narrow peaks and in dips. Those at the Fermi level are averaged over about 0.1 eV, so beside a steep edge they take in its tail.", "The rest of the states lies in shells that aren't named, such as most elements' outer s, or in no orbital, as between the atoms. Most metals' empty p shells aren't projected on, so their neighbours' counts and shares take in part of that weight."], "values": {"filled_shells": {"Zr 4d": {"electrons_per_atom": 2.9, "centre_eV": -3.0, "lower_mark_eV": -4.6, "upper_mark_eV": -1.1}, "Ti 3d": {"electrons_per_atom": 2.7, "centre_eV": -2.66, "lower_mark_eV": -4.3, "upper_mark_eV": -0.9}, "Ru 4d": {"electrons_per_atom": 7.4, "centre_eV": -2.87, "lower_mark_eV": -4.3, "upper_mark_eV": -1.5}}, "states_at_the_fermi_level_per_eV_per_atom": 0.24, "mean_states_per_eV_per_atom_in_ranges_from_the_fermi_level": {"−1.5 to 0 eV": 0.5, "−0.3 to 0 eV": 0.25, "0 to 0.3 eV": 0.24, "0 to 1.5 eV": 1.15}, "shares_at_the_fermi_level_percent": {"Ru 4d": 32, "Zr 4d": 30, "Ti 3d": 20, "the rest": 18}, "states_at_the_fermi_level_per_eV_per_atom_of_its_element": {"Zr 4d": 0.22, "Ti 3d": 0.29, "Ru 4d": 0.15}}, "structure": {"cell": {"a": 3.196, "c": 9.605}, "sites": [["Zr", "2g", 0, 0, 0.3282], ["Ti", "1a", 0, 0, 0], ["Ru", "1d", 0.5, 0.5, 0.5], ["Ru", "2h", 0.5, 0.5, 0.1554]], "relaxed_in": "r²SCAN", "starting_structure": "a calculated one from the Alexandria database"}, "ground_state": {"method": "r²SCAN", "program": "our DFT code", "energy_above_hull_meV_per_atom": 37, "magnetic_order": "none"}, "notes_on_the_results": {"notes": ["Within 1.5 eV of the Fermi level the density of states, per eV and atom and averaged over about 0.1 eV, is highest (1.85) at +0.95 eV. Within 1.5 eV of the Fermi level it is lowest (0.24) at the Fermi level."]}, "run_times": {"this_property": ["Our DFT code, r²SCAN single point with density of states (6 atoms, 484 k-points, 3,087-point k-mesh for the density of states): 29 s on 4 vCPUs (AMD EPYC)."]}}